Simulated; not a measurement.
{"formula": "Sc3AgZn2", "space_group": "P4/mmm", "property": "Bader charges", "method": {"name": "r²SCAN, with Bader's analysis of the density", "program": "our DFT code", "known_error": "In our tests on over 100 crystals, our DFT code's and VASP's mean charges of an element differed by 0.01 e in the median, and by about 0.3 e at most, in perchlorates, where our DFT code's match a calculation with all the electrons."}, "notes": ["Sites are numbered by element in the order of the structure's list, and are given only where an element's atoms differ by 0.05 e or more.", "A Bader charge is not an oxidation state: in a salt it's usually smaller, and in an alloy it also counts how the atoms share the space.", "Our own script averages the atoms' charges, and gives any maximum of the density on a bond between two like atoms of a non-metal or metalloid to those atoms.", "Electrons between the atoms, as in an electride, count as an atom's unless the density has a maximum there."], "values": {"mean_charges_e": {"Sc": 1.48, "Ag": -1.54, "Zn": -1.45}, "charges_of_unlike_sites_e": {"Sc1": 1.44, "Sc2": 1.5}, "mean_basin_volumes_Å3": {"Sc": 12.3, "Ag": 27.5, "Zn": 24.7}}, "structure": {"cell": {"a": 3.353, "c": 10.109}, "sites": [["Sc", "1a", 0, 0, 0], ["Sc", "2g", 0, 0, 0.3265], ["Ag", "1d", 0.5, 0.5, 0.5], ["Zn", "2h", 0.5, 0.5, 0.1611]], "relaxed_in": "r²SCAN", "starting_structure": "a calculated one from the Alexandria database"}, "ground_state": {"method": "r²SCAN", "program": "our DFT code", "energy_above_hull_meV_per_atom": 0, "magnetic_order": "none"}, "run_times": {"this_property": ["Our DFT code, r²SCAN single point with Bader charges (6 atoms, 768 k-points): 16 s on 4 vCPUs (AMD EPYC)."]}}